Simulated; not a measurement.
{"formula": "Ti5CN4", "space_group": "R-3m", "property": "relaxed structure and formation energy", "method": {"name": "r²SCAN", "program": "dft", "known_error": "On compounds other than oxides and halides in our tests, it missed measured formation enthalpies by 0.06 eV per atom and volumes by 1.6% on average. Its competing phases and elements may have used any of our builds. Put on one zero, their energies agreed within 0.13 meV per atom in nine of ten, but about one magnetic run in fifty ended in another state."}, "notes": ["A learned potential took the relaxation's first steps, and DFT finished it. No distortion of lower symmetry was looked for, except any that an order of spins or orbitals brings, so the crystal may be unstable against one.", "The hull is built from a list of measured and predicted phases of these elements, in the same method. Most of those were relaxed by a learned potential and then loosely by DFT, which in a few left the potential's cell as it was.", "In our tests the cohesive energies of 22 transition metals missed by 0.4 eV per atom on average, and a compound carries its elements' errors in proportion.", "The states at the Fermi level are averaged over about 0.1 eV.", "A label such as Ti1 counts that element's sites, in the structure's order.", "The formation energy is relative to ω-Ti (lower in r²SCAN than its usual form), graphite and N₂ molecules.", "Our list of phases has no other structure of this formula, so none was compared.", "The relaxed crystal is itself among the listed phases, one from the Materials Project."], "values": {"formation_energy_eV_per_atom": -1.765, "energy_above_hull_meV_per_atom": 11, "cohesive_energy_eV_per_atom": 6.78, "band_gap_eV": 0.0, "states_at_fermi_level_per_eV_per_atom": 0.39, "unenhanced_sommerfeld_coefficient_mJ_per_K2_per_mol_of_atoms": 0.92, "density_g_per_cm3": 5.31, "volume_Å3_per_atom": 9.61, "magnetic_order": "none", "dimensions_of_bonding": 3, "is_polar": false, "nearest_neighbours_Å": {"Ti–N": 2.11, "Ti–C": 2.12}, "neighbours": {"Ti1": "6 N at 2.12 Å and 12 Ti (6 at 2.99 and 6 at 3.01 Å) [TiN₆ octahedron]", "Ti2": "3 C at 2.12 Å, 3 N at 2.16 Å and 12 Ti (3 at 3.00, 6 at 3.01 and 3 at 3.03 Å) [TiC₃N₃ octahedron]", "Ti3": "6 N at 2.11 Å and 12 Ti (3 at 2.99, 6 at 3.01 and 3 at 3.03 Å) [TiN₆ octahedron]", "C": "6 Ti at 2.12 Å", "N1": "6 Ti (3 at 2.11 and 3 at 2.16 Å)", "N2": "6 Ti (3 at 2.11 and 3 at 2.12 Å)"}, "lowest_mixture_of_other_formulas": [{"formula": "Ti6CN5", "space_group": "C2/m", "share_of_atoms": 0.8, "formation_energy_eV_per_atom": -1.805, "structure_is_from": "Alexandria"}, {"formula": "Ti3CN2", "space_group": "Immm", "share_of_atoms": 0.2, "formation_energy_eV_per_atom": -1.657, "structure_is_from": "Alexandria"}], "energy_above_that_mixture_meV_per_atom": 11}, "structure": {"cell": {"a": 3.007, "c": 36.798}, "sites": [["Ti", "3a", 0, 0, 0], ["Ti", "6c", 0, 0, 0.1998], ["Ti", "6c", 0, 0, 0.3994], ["C", "3b", 0, 0, 0.5], ["N", "6c", 0, 0, 0.0988], ["N", "6c", 0, 0, 0.3001]], "relaxed_in": "r²SCAN", "before_relaxation": {"source": "a calculated one from the Materials Project", "space_group": "R-3m", "cell": {"a": 3.012, "c": 36.866}, "sites": [["Ti", "3a", 0, 0, 0], ["Ti", "6c", 0, 0, 0.1998], ["Ti", "6c", 0, 0, 0.3995], ["C", "3b", 0, 0, 0.5], ["N", "6c", 0, 0, 0.0989], ["N", "6c", 0, 0, 0.3001]]}}, "notes_on_the_results": {"notes": ["Through their 6 N, Ti1 and Ti3 each share edges with 12 Ti, and corners with 6 Ti (Ti–N–Ti 178 to 180°). Through its 3 C and 3 N, Ti2 shares edges with 12 Ti, and corners with 6 Ti (Ti–C/N–Ti 178 to 180°).", "No lower state came from starting with parallel or opposed spins."]}, "run_times": {"relaxation_and_ground_state": ["The learned potential PET-MAD, first guess at the structure, which DFT may not use (10 atoms): 11 s on 4 vCPUs (AMD EPYC).", "r²SCAN single point, 10 runs (10 atoms): from 7 s (361 k-points, light settings) to 14 s (361 k-points, spin-polarised, light settings) on 4 vCPUs (AMD EPYC), summing to 96 s.", "r²SCAN single point, 3 runs (20 atoms, spin-polarised, light settings): from 6 s (196 k-points) to 15 s (200 k-points) on 16 vCPUs (AMD EPYC), summing to 31 s.", "r²SCAN relaxation (10 atoms, 400 k-points, 6 steps): 5 s on 16 vCPUs (AMD EPYC).", "r²SCAN single point with band energies (10 atoms, 578 k-points, bands at 254 k-points): 7 s on 16 vCPUs (AMD EPYC).", "Together these used 19 vCPU-minutes."]}}